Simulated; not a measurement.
{"formula": "C16H16N2", "space_group": "Cc", "property": "effective masses", "method": {"name": "r²SCAN+rVV10 without spin–orbit coupling or phonons, as the bare bands' conductivity masses, averaged over each edge's carriers at 300 K", "program": "The DFT code and BoltzTraP2 26.3.1"}, "notes": ["A carrier's mass is the harmonic mean over directions.", "The distance to the next band is the least at one k-point, among the states within 0.1 eV of the edge.", "Values are capped at 50 mₑ. A heavier mass is only rough, and the interpolation's noise can make it far too light.", "Coordinates of k are in the reciprocal axes of the conventional cell.", "The remaining notes are on the crystal's structure and ground state.", "In a crystal of molecules, the gap in r²SCAN+rVV10 was typically 35 to 45% narrower than by G₀W₀ in our tests."], "caution": "Some of these results are doubtful; see the notes after them.", "values": {"electron_mass_mₑ": 2.1, "electron_masses_by_direction_mₑ": {"at 10° from the normal to the bc plane": 1.1, "along b": 3.3, "at 10° from c": 4.9}, "electron_density_of_states_mass_mₑ": 2.3, "effective_density_of_conduction_states_at_300_K_per_cm3": 8.5e+19, "conduction_bottom_at": "zone-boundary point k = (1, 0, 0)", "distance_to_the_next_conduction_band_eV": 0.04, "hole_mass_mₑ": 7.4, "hole_masses_by_direction_mₑ": {"at 2° from the normal to the bc plane": 2.7, "along b": 50, "at 2° from c": "over 50"}, "hole_density_of_states_mass_mₑ": 11, "effective_density_of_valence_states_at_300_K_per_cm3": 9.6e+20, "valence_top_at": "near k = (0, 0.4, 0)", "distance_to_the_next_valence_band_eV": 0.0}, "structure": {"cell": {"a": 17.623, "b": 7.568, "c": 12.049, "beta": 131.52}, "sites": [["C", "4a", 0, -0.0079, 0], ["C", "4a", 0.0026, 0.2276, 0.138], ["C", "4a", 0.0542, 0.1159, 0.6249], ["C", "4a", 0.0578, 0.1199, 0.2629], ["C", "4a", 0.0838, 0.0511, 0.7566], ["C", "4a", 0.1133, 0.4755, 0.892], ["C", "4a", 0.1492, 0.4121, 0.029], ["C", "4a", 0.1805, 0.4813, 0.8667], ["C", "4a", 0.2483, 0.3546, 0.1357], ["C", "4a", 0.2795, 0.4224, 0.9748], ["C", "4a", 0.2801, 0.1326, 0.6942], ["C", "4a", 0.3148, 0.3588, 0.1103], ["C", "4a", 0.3537, 0.0948, 0.5637], ["C", "4a", 0.3641, 0.0951, 0.698], ["C", "4a", 0.4656, 0.0904, 0.6355], ["C", "4a", 0.4753, 0.3368, 0.5074], ["H", "4a", 0.0744, 0.249, 0.6195], ["H", "4a", 0.0808, 0.17, 0.3657], ["H", "4a", 0.0971, 0.4044, 0.0475], ["H", "4a", 0.1267, 0.1342, 0.8546], ["H", "4a", 0.1552, 0.469, 0.2627], ["H", "4a", 0.2179, 0.0387, 0.6214], ["H", "4a", 0.2492, 0.2649, 0.6497], ["H", "4a", 0.2732, 0.3048, 0.2398], ["H", "4a", 0.3053, 0.1235, 0.8046], ["H", "4a", 0.3302, 0.4275, 0.9531], ["H", "4a", 0.3124, -0.0244, 0.4984], ["H", "4a", 0.3127, 0.2093, 0.4922], ["H", "4a", 0.3924, 0.3133, 0.1932], ["H", "4a", 0.4348, 0.2505, 0.4115], ["H", "4a", 0.4773, -0.0022, 0.5783], ["H", "4a", 0.4763, 0.4426, 0.8967], ["N", "4a", 0.0135, 0.4765, 0.2834], ["N", "4a", 0.4533, 0.0512, 0.8174]], "relaxed_in": "r²SCAN+rVV10", "starting_structure": "a measured one from the Crystallography Open Database"}, "ground_state": {"method": "r²SCAN+rVV10", "program": "dft", "energy_above_hull_meV_per_atom": 178, "magnetic_order": "none"}, "notes_on_the_results": {"notes": ["Holes, whose edge lies at a point near k = (0, 0.4, 0): 2.67 mₑ at 2° from the normal to the bc plane, 49.8 along b and 82 at 2° from c, with a harmonic mean of 7.38. Their density-of-states mass, with all bands and valleys, is 11.3 mₑ. At the edge's own wavevector, the next band lies 0.18 eV lower. Among the states within 0.1 eV of the edge, that vertical distance falls to zero.", "The remaining notes are on the crystal's structure and ground state.", "Its volume ends 8% smaller than in the measured structure from which it began. The calculation leaves out thermal and zero-point expansion."], "on_the_method": {"known_error": "We have no test on crystals of molecules or on bands as narrow as its holes', whose masses depend strongly on the functional, and whose real carriers often hop as small polarons."}}, "run_times": {"this_property": ["r²SCAN+rVV10 single point with band energies, 7 runs (68 atoms, 18 k-points): from 11 s (bands at 1 k-point) to 2.1 min (bands at 320 k-points) on 16 vCPUs, summing to 6.3 min.", "BoltzTraP2, band interpolation and Boltzmann transport (68 atoms, 7 bands, 484 irreducible k-points): 13 s on 4 vCPUs (AMD EPYC).", "Together these used 1.7 vCPU-hours."]}}